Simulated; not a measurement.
{"formula": "MgTeO4", "space_group": "P2/c", "property": "point defect", "of": {"defect": "Al on Mg's site"}, "method": {"name": "r²SCAN supercell at one k-point, searched from several starting structures in PBEsol, corrected for its size, and set against HSE06's band edges", "program": "VASP 6.6.1, with our DFT code for the band edges and the permittivity, and pydefect 0.10.1 for the correction"}, "notes": ["Charges from +1 to −1 were calculated, in a supercell of 96 atoms whose images lie 10.9 Å apart. There, at one mean-value k-point, away from Γ, VASP relaxed ten defect structures with PBEsol, and then, with r²SCAN, the best at each charge that the defect held. A relaxation stops, often at its first step in the second functional, once it is predicted to gain under 4 meV more in the first or 8 meV in the second, and that gain is counted. One that runs out of steps may have up to 50 meV left. The size correction (after Kumagai and Oba) uses a static permittivity of 8.5 to 11.0 by axis.", "The remaining notes are on the crystal's structure and ground state.", "The gap in r²SCAN is typically 20 to 30% too narrow, by our tests."], "caution": "Some of these results are doubtful; see the notes after them.", "values": {"host_band_gap_eV": 3.62, "stable_charges": [1, 0], "further_charges_may_be_stable": true, "transition_levels": [{"charges": "+1/0", "above_valence_band_eV": null, "below_conduction_band_eV": null}], "formation_energy_with_fermi_level_at_valence_band_top_eV": {"+1": -1.53, "0": null}, "formation_energy_with_fermi_level_in_mid_gap_eV": 0.28, "growth_for_these_energies": {"chemical_potentials_from_elements_at_0_K_eV": {"Al": -7.09, "Mg": -5.38}, "in_equilibrium_with": ["solid Al₂TeO₆ (structure by analogy)", "solid Mg₃TeO₆ from the Materials Project", "solid Mg₂Te₃O₈ from the Materials Project"]}, "unpaired_electrons": {"+1": 0, "0": 1}}, "structure": {"cell": {"a": 4.689, "b": 5.599, "c": 5.038, "beta": 93.11}, "sites": [["Mg", "2e", 0, 0.1525, 0.25], ["Te", "2f", 0.5, 0.6662, 0.25], ["O", "4g", 0.24, 0.1229, 0.5949], ["O", "4g", 0.2818, 0.395, 0.0665]], "relaxed_in": "r²SCAN", "starting_structure": "a calculated one from the Materials Project"}, "ground_state": {"method": "r²SCAN", "program": "our DFT code", "energy_above_hull_meV_per_atom": 0, "magnetic_order": "none"}, "notes_on_the_results": {"notes": ["Aligned by the mean electrostatic potential, HSE06's valence-band top lies 0.88 eV below r²SCAN's, and its conduction-band bottom 0.30 eV above r²SCAN's, whose gap is 2.43 eV with the supercell's settings. These values leave out spin–orbit coupling, which hardly changes the ground state's gap. Unless it is said below, a deep level stays put while those edges move, so its depth changes by that edge's shift.", "It isn't known whether the defect can turn negative.", "At a charge of +1, it has 6 O at 1.90 to 2.07 Å, where Mg had 6 O at 2.02 to 2.14 Å. At a charge of 0 the defect has the localised electron. 26% of its orbital is on one Te, with 61% in all on six O nearby. The Te's 6 bonds to O, of 1.84 to 2.02 Å, lengthen by between 0.05 and 0.17 Å.", "By these energies the crystal can't form from O₂ at 1000 K and 1 bar (−1.10 eV for O), so the growth that needs the least of that gas is taken, whether or not it is the best.", "The following capture's numbers are only for information, and aren't settled, since the energy of one of its two charges isn't. At a charge of 0 the defect can capture a hole from the valence-band top, which frees 3.06 eV. The atoms then move, by 1.8 amu^½ Å in mass-weighted distance, and give 1.33 eV to phonons, so the emission peaks at 1.73 eV. Of that relaxation, 0.31 eV is the correction for the cell's size, mostly for the ions' polarisation beyond it. The motion and its forces are only those within the cell. By the forces that set off that motion, the phonons' mean energy is 71 meV, and so the Huang–Rhys factor is 19. That makes the band 0.72 eV wide at half its height in the cold, and 0.77 eV at 300 K. The two states' parabolas cross 0.56 eV up, which is the classical barrier to capture without light. Any error in HSE06's gap passes into these energies.", "At a charge of −1 the extra electrons spread widely from each of the search's usual starting structures that settled in PBEsol, whose conduction band lies too low. So four distorted starting structures were relaxed again at a k-point where that band lies 0.35 eV higher. None gave a settled structure with those electrons localised in the gap. A DX centre isn't ruled out.", "At a charge of 0 the electron is loosely trapped. In our tests such ones came out up to 1.1 eV deeper than in HSE06, so that charge's energy and levels aren't settled.", "These numbers aren't settled, and are only for information. With the Fermi level at the valence-band top, the formation energy came out at 1.53 eV at a charge of 0. A localised carrier's energy is from an orbital of the distorted cell without it, and moves with its band edge from r²SCAN to HSE06. Counted from the valence-band top, the runs put the level (+1/0) at 3.06 eV.", "With the Fermi level less than 1.53 eV above the valence-band top its energy is below zero, so it would form until it had pushed the Fermi level back.", "Only the nearest neighbours are listed, so longer bonds may be left out. HSE06 often makes so wide a gap too narrow, by a few tenths of an eV or, in the widest, by over 2 eV, so levels may lie further from one edge or both than is given, and one just inside the true gap may be missed. The edges' error also passes into the formation energies of charged states, and of those with a shallow or localised carrier."], "on_the_method": {"known_error": "Twenty donors' levels were 0.15 eV from measured ones on average, but the seven deeper than 0.1 eV were 0.4 off and the worst 1.4; formation energies were 0.5 eV off for Schottky and Frenkel pairs, nearly all in halides, and a like calculation of neutral oxygen vacancies was 0.8 eV off."}}, "run_times": {"this_property": ["Our DFT code, r²SCAN single point (12 atoms, 72 k-points): 8 s on 4 vCPUs (Intel Xeon Platinum 8488C).", "Our DFT code, HSE06 single point with band energies (12 atoms, 72 k-points, bands at 1 k-point): 50 s on 16 vCPUs (Intel Xeon).", "Our DFT code, r²SCAN single point with band energies (12 atoms, 160 k-points, bands at 4 k-points): 12 s on 4 vCPUs (Intel Xeon).", "Our DFT code, r²SCAN DFPT Γ-point phonons, permittivity and Born charges with their ground state (12 atoms, 108 k-points, further k-points of its own for the field's response): 76 s on 4 vCPUs (AMD EPYC).", "pydefect, finite-size charge corrections, 14 runs: 2 to 3 s each on 4 vCPUs, summing to 36 s.", "Its runs, timed or not, include those on the perfect crystal, and any on an element, but not those behind its hull of competing phases."]}}